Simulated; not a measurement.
{"formula": "C9H8INO2S", "space_group": "P-1", "property": "Bader charges", "method": {"name": "r²SCAN+rVV10, with Bader's analysis of the density", "program": "our DFT code", "known_error": "In our tests on over 100 crystals, our DFT code's and VASP's mean charges of an element differed by 0.01 e in the median, and by about 0.3 e at most, in perchlorates, where our DFT code's match a calculation with all the electrons."}, "notes": ["Sites are numbered by element in the order of the structure's list, and are given only where an element's atoms differ by 0.05 e or more.", "A Bader charge is not an oxidation state: in a salt it's usually smaller, and in an alloy it also counts how the atoms share the space.", "Our own script averages the atoms' charges, and gives any maximum of the density on a bond between two like atoms of a non-metal or metalloid to those atoms.", "The values leave out spin–orbit coupling.", "The remaining notes are on the crystal's structure and ground state.", "In a crystal of molecules, the gap in r²SCAN+rVV10 was typically 35 to 45% narrower than by G₀W₀ in our tests."], "structure": {"cell": {"a": 4.176, "b": 9.198, "c": 13.615, "alpha": 87.54, "beta": 82.3, "gamma": 86.71}, "sites": [["C", "2i", 0.0891, 0.1809, 0.068], ["C", "2i", 0.0492, 0.6923, 0.9889], ["C", "2i", 0.149, 0.281, 0.5676], ["C", "2i", 0.3018, 0.2442, 0.6523], ["C", "2i", 0.301, 0.65, 0.134], ["C", "2i", 0.3464, 0.1012, 0.6876], ["C", "2i", 0.4034, 0.5089, 0.6875], ["C", "2i", 0.4195, 0.3492, 0.711], ["C", "2i", 0.4512, 0.7186, 0.2097], ["H", "2i", 0.1352, 0.3815, 0.9794], ["H", "2i", 0.0984, 0.892, 0.9008], ["H", "2i", 0.1992, 0.2226, 0.1288], ["H", "2i", 0.2747, 0.1182, 0.0209], ["H", "2i", 0.2549, 0.5661, 0.7477], ["H", "2i", 0.2373, 0.6288, 0.9431], ["H", "2i", 0.3008, 0.5331, 0.6188], ["H", "2i", 0.3565, 0.4476, 0.3197], ["O", "2i", 0.1948, 0.7498, 0.0694], ["O", "2i", 0.2759, 0.5194, 0.1298], ["N", "2i", 0.0179, 0.3104, 0.4991], ["S", "2i", 0.4738, 0.9057, 0.2077], ["I", "2i", 0.2208, 0.9154, 0.6259]], "relaxed_in": "r²SCAN+rVV10", "starting_structure": "a measured one from the Crystallography Open Database"}, "values": {"mean_charges_e": {"C": 0.28, "H": 0.05, "O": -1.19, "N": -1.28, "S": 0.41, "I": 0.31}, "charges_of_unlike_sites_e": {"C1": 0.0, "C2": 0.42, "C3": 0.94, "C4": 0.15, "C5": 1.66, "C6": -0.46, "C7": -0.01, "C8": 0.06, "C9": -0.21, "H1": 0.06, "H2": 0.02, "H3": 0.04, "H4": 0.02, "H5": 0.06, "H6": 0.07, "H7": 0.06, "H8": 0.07, "O1": -1.15, "O2": -1.22}, "mean_basin_volumes_Å3": {"C": 9.1, "H": 6.8, "O": 15.4, "N": 22.1, "S": 23.0, "I": 42.5}}, "ground_state": {"method": "r²SCAN+rVV10", "program": "our DFT code", "energy_above_hull_meV_per_atom": 296, "magnetic_order": "none"}, "notes_on_the_results": {"notes": ["The remaining notes are on the crystal's structure and ground state.", "Its volume ends 7% smaller than in the measured structure from which it began. The calculation leaves out thermal and zero-point expansion."]}, "run_times": {"this_property": ["Our DFT code, r²SCAN+rVV10 single point with Bader charges (44 atoms, 80 k-points): 33 s on 16 vCPUs (AMD EPYC)."]}}